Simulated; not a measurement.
{"formula": "BaNi3FeO8", "space_group": "C2/m", "property": "band gap and magnetic moments under pressure", "method": {"name": "r²SCAN+U (U = 2.4 eV on Ni and 2.5 eV on Fe), from cells of slightly less and more volume with the shape and atoms relaxed, at 0 K", "program": "dft", "known_error": "In our tests of r²SCAN on nine mostly stiff crystals without moments, the gap's dE/d ln V was on average 1.0 eV from the measured one and its dE/dP 7 meV per GPa, though a soft crystal's error per GPa can be many times that, and those tests say nothing of a magnet's slopes."}, "notes": ["The remaining notes are on the crystal's structure and ground state.", "In our tests on oxides, the gap in r²SCAN with a U missed measured ones by 0.5 eV on average, and was about as often too wide as too narrow.", "r²SCAN+U can choose the wrong magnetic order, or give one to a crystal that really has none.", "With a U, an order of the d orbitals can distort a crystal far more than it really does."], "caution": "Some of these results are doubtful; see the notes after them.", "structure": {"cell": {"a": 10.076, "b": 5.657, "c": 7.162, "beta": 118.02}, "sites": [["Ba", "2a", 0, 0, 0], ["Ni", "2c", 0, 0, 0.5], ["Ni", "4f", 0.25, 0.25, 0.5], ["Fe", "2d", 0, 0.5, 0.5], ["O", "4i", 0.2361, 0, 0.6626], ["O", "4i", 0.272, 0, 0.3433], ["O", "8j", 0.0395, 0.2377, 0.3478]], "relaxed_in": "r²SCAN+U (U = 2.4 eV on Ni and 2.5 eV on Fe)", "starting_structure": "a calculated one, made by putting other elements into a structure from the Materials Project or the Crystallography Open Database and relaxing it with the learned potential PET-OMat"}, "values": {"gap_slope_with_pressure_meV_per_GPa": 0.4, "gap_slope_with_log_volume_eV": -0.04, "least_direct_gap_slope_with_log_volume_eV": -1.01, "log_moment_slope_with_log_volume": 0.15, "hydrostatic_bulk_modulus_GPa": 91.9}, "ground_state": {"method": "r²SCAN+U", "program": "dft", "energy_above_hull_meV_per_atom": 59, "band_gap_eV": 0.8, "magnetic_order": "antiferromagnetic"}, "notes_on_the_results": {"notes": ["With 2% less and more volume (steps of 0.02 in ln V), and the shape and atoms relaxed, in the same magnetic order, the pressure changes by +1.93 and −1.75 GPa, which is a bulk modulus of 91.9 GPa. Each 1% of volume changes a by 0.24%, b by 0.22% and c by 0.48%, and the angles too.", "The r²SCAN+U gap changes by +1 meV when squeezed and by 0 meV when stretched, so dE/d ln V is −0.04 eV and dE/dP is 0.4 meV per GPa.", "The least direct gap changes by +19 meV when squeezed and by −22 meV when stretched, so its dE/d ln V is −1.01 eV and its dE/dP is 11.0 meV per GPa.", "The integral of the spin density's size, which is 0.50 μB per atom, changes by −0.29% when squeezed and by +0.30% when stretched, so d ln m/d ln V is 0.15.", "A slope of under 1 eV in the volume is within the method's error, so even its sign is unsure.", "The remaining notes are on the crystal's structure and ground state.", "The crystal's relaxation began in space group R-3m with 13 atoms in the primitive cell, and didn't keep that symmetry."]}, "run_times": {"this_property": ["r²SCAN+U relaxation in a fixed cell, 7 runs (26 atoms, 120 k-points, spin-polarised): from 36 s (2 steps) to 1.9 min (5 steps) on 16 vCPUs (AMD EPYC), summing to 8.3 min.", "r²SCAN+U single point with band energies, 3 runs (26 atoms, 120 k-points, bands at 33 k-points, spin-polarised): 31 to 36 s each on 16 vCPUs (AMD EPYC), summing to 1.7 min.", "Together these used 2.7 vCPU-hours."]}}